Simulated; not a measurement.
{"formula": "La5BiS4", "space_group": "I4/mmm", "property": "optical response and colour of a metal", "method": {"name": "r²SCAN+rVV10", "program": "dft", "known_error": "In our tests on 21 metals, its reflectance near 633 nm missed the measured one by 4 percentage points in the median, but by 19 to 28 in copper, TiN and AuAl₂, and in an earlier test by 38 in VN."}, "notes": ["The spectrum is that of independent particles, without local fields or spin–orbit coupling. The free electrons' damping isn't calculated, but taken as 0.1 eV. The transitions between bands are smeared by 0.1 eV, and their lifetimes, which would smooth peaks and dips, are left out.", "A reflectance is a flat surface's at normal incidence, and the colour is that of its mirror reflection in daylight. They and ε are means over polarisations. The film is free-standing and has that mean ε, and the sunlight is AM1.5G. The sphere is far smaller than the wavelength, and a value for a range is a mean over photon energy. The dip is the lowest clear local minimum from 390 to 750 nm, and its place is only rough.", "r²SCAN+rVV10 misplaces the f levels of La, so the transitions from or to them are unreliable.", "The lowest plasmon is taken as the first energy at which ε₁ rises through zero with an ε₂ under 2, or under 5 if that zero is sharp. The strongest peak of energy loss can lie far higher. Over 8 eV ε₁ often grazes zero, so the plasmon can be many eV wide, and another zero could have counted. Its energy hasn't been tested against measurement."], "values": {"unscreened_plasma_energy_of_free_electrons_eV": 4.3, "least_unscreened_plasma_energy_over_polarisations_eV": 3.94, "polarisation_of_plasmon_and_onset": "across c", "lowest_plasmon_eV": 11.17, "interband_onset_eV": null, "reflectance_percent": {"450 nm": 22, "550 nm": 22, "633 nm": 20, "650 nm": 22}, "permittivity_at_633_nm": {"ε1": 1.0, "ε2": 3.3}, "dip_in_reflectance": {"wavelength_nm": 390, "reflectance_percent": 17}, "interband_ε2": {"0.5 eV": 34, "0.75 eV": 10, "1 eV": 5.6, "1.25 eV": 3.4, "1.5 eV": 2.9, "2 eV": 3.2, "3 eV": 3.6, "5 eV": 5.5}, "colour_CIELAB": {"L*": 54, "a*": -5, "b*": -1, "C*": 5}, "sunlight_absorbed_by_an_opaque_piece_percent": 52, "daylight_through_a_10_nm_film_percent": 64, "width_of_hyperbolic_range_eV": 0.0, "absorption_of_a_small_sphere_in_water_um2_per_um3": {"400 to 700 nm": 23, "700 to 1350 nm": 23}, "mean_interband_ε2_from_800_to_2500_nm": 8.5}, "structure": {"cell": {"a": 4.285, "c": 30.105}, "sites": [["La", "2a", 0, 0, 0], ["La", "4e", 0, 0, 0.2013], ["La", "4e", 0, 0, 0.3934], ["Bi", "2b", 0, 0, 0.5], ["S", "4e", 0, 0, 0.1026], ["S", "4e", 0, 0, 0.2977]], "relaxed_in": "r²SCAN+rVV10", "starting_structure": "a guess, made by putting other elements into a known structure and scaling its cell"}, "ground_state": {"method": "r²SCAN+rVV10", "program": "dft", "energy_above_hull_meV_per_atom": 102, "magnetic_order": "none"}, "notes_on_the_results": {"notes": ["The free electrons' plasma energy is 4.30 eV (4.5 across c and 3.9 along c). The plasmon is given for light polarised across c, where the crystal conducts best. That polarisation's ε₁ first rises through zero at 1.82 eV, but with an ε₂ of 3.5 that is too damped to count as a plasmon. With such a loss a zero counts only if its width is under a fifth of its energy, and this one's width is 0.72 eV. The lowest zero that is sharp, or has little loss, is the plasmon at 11.17 eV.", "Up to 8 eV, the mean ε₂ of the transitions between bands has local peaks of 4.9 at 2.5 eV and 9.0 at 5.7 eV. For light polarised across c, the ε₂ of the transitions between bands is already over 1 at 0.3 eV, the lowest energy that is looked at, so no onset is given. A clear window, in which it stays under 1 just above the plasmon, is looked for only where the plasmon lies under 5 eV.", "Between 0.5 and 5 eV, a small sphere of it in water absorbs with its most prominent peak at 1.61 eV, where its cross-section for each volume is 48 μm² per μm³ and ε is −3.7 + 2.8i for the polarisation that absorbs most. The sphere's plasmon needs ε₁ near −3.5 and a small ε₂.", "From 6.25 eV to 6.75 eV, ε₁ is negative for one polarisation and positive for another, and that is the widest of several such stretches. But to count as hyperbolic it has to be larger in size than ε₂ in both, and no such range is 0.05 eV wide. Within that stretch it comes nearest at 6.36 eV, where ε is −0.83 + 7.9i across c and 2.2 + 6.4i along c."]}, "run_times": {"this_property": ["r²SCAN+rVV10 single point with independent-particle optics (10 atoms, 200 k-points, 185 bands, k·p interpolation between the k-points): 2.0 min on 4 vCPUs (AMD EPYC)."]}}